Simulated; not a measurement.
{"formula": "Mg48Si34O85(OH)62", "space_group": "Pm", "property": "relaxed structure and ground state", "method": {"name": "r²SCAN+rVV10", "program": "dft", "in_general": "The crystal is relaxed with density functional theory in a plane-wave PAW code, using r²SCAN+rVV10, with spin. That is r²SCAN, a meta-GGA functional, with the nonlocal rVV10 term for dispersion forces. DFT starts from a learned potential's guess (PET-MAD or PET-OMat) where that lies near the starting structure, and from the starting structure too where the guess goes far. A few collinear magnetic orders are tried wherever a moment survives, and the relaxation keeps the starting symmetry unless such an order lowers it. All this is at 0 K, for perfectly ordered crystals, without zero-point energy, spin–orbit coupling or a Hubbard U."}, "structure": {"cell": {"a": 7.198, "b": 9.212, "c": 43.269, "beta": 91.17}, "sites": [["Mg", "1a", 0, 0, 0], ["Mg", "1a", -0.001, 0, 0.2499], ["Mg", "1a", 0.0222, 0, 0.1248], ["Mg", "1a", 0.8214, 0, 0.6263], ["Mg", "1a", 0.829, 0, 0.5016], ["Mg", "1a", 0.8531, 0, 0.7508], ["Mg", "1a", 0.899, 0, 0.3764], ["Mg", "1a", 0.9295, 0, 0.8753], ["Mg", "1b", 0.0171, 0.5, 0.0624], ["Mg", "1b", 0.0167, 0.5, 0.1872], ["Mg", "1b", 0.8203, 0.5, 0.564], ["Mg", "1b", 0.8317, 0.5, 0.6885], ["Mg", "1b", 0.8499, 0.5, 0.439], ["Mg", "1b", 0.8858, 0.5, 0.8131], ["Mg", "1b", 0.9538, 0.5, 0.3124], ["Mg", "1b", 0.971, 0.5, 0.9376], ["Mg", "2c", -0.0093, 0.3343, 0.2501], ["Mg", "2c", 0.0024, 0.3343, 1.0004], ["Mg", "2c", 0.0166, 0.1657, 0.0627], ["Mg", "2c", 0.013, 0.1657, 0.1876], ["Mg", "2c", 0.0202, 0.3343, 0.1251], ["Mg", "2c", 0.8224, 0.3342, 0.626], ["Mg", "2c", 0.8228, 0.1658, 0.5637], ["Mg", "2c", 0.8315, 0.1657, 0.6882], ["Mg", "2c", 0.8335, 0.3342, 0.5013], ["Mg", "2c", 0.8502, 0.3343, 0.7504], ["Mg", "2c", 0.8592, 0.1658, 0.4388], ["Mg", "2c", 0.8859, 0.1663, 0.8126], ["Mg", "2c", 0.8965, 0.3343, 0.3759], ["Mg", "2c", 0.9298, 0.3355, 0.8753], ["Mg", "2c", 0.9565, 0.1657, 0.313], ["Mg", "2c", 0.9707, 0.1663, 0.9381], ["H", "1a", 0.1133, 0, 0.5455], ["H", "1a", 0.1167, 0, 0.6674], ["H", "1a", 0.1587, 0, 0.4237], ["H", "1a", 0.1617, 0, 0.7894], ["H", "1a", 0.2222, 0, 0.9146], ["H", "1a", 0.2419, 0, 0.2944], ["H", "1a", 0.2783, 0, 0.0394], ["H", "1a", 0.2849, 0, 0.1663], ["H", "1a", 0.5542, 0, 0.5856], ["H", "1a", 0.5719, 0, 0.7118], ["H", "1a", 0.5803, 0, 0.4576], ["H", "1a", 0.6356, 0, 0.8361], ["H", "1a", 0.6669, 0, 0.3311], ["H", "1a", 0.6937, 0, 0.9607], ["H", "1a", 0.7215, 0, 0.2047], ["H", "1a", 0.7302, 0, 0.0828], ["H", "1b", 0.1103, 0.5, 0.6064], ["H", "1b", 0.1267, 0.5, 0.4845], ["H", "1b", 0.1321, 0.5, 0.7283], ["H", "1b", 0.1977, 0.5, 0.8528], ["H", "1b", 0.1865, 0.5, 0.3575], ["H", "1b", 0.2583, 0.5, 0.9761], ["H", "1b", 0.2686, 0.5, 0.2308], ["H", "1b", 0.2873, 0.5, 0.1028], ["H", "1b", 0.558, 0.5, 0.6487], ["H", "1b", 0.5604, 0.5, 0.5221], ["H", "1b", 0.5961, 0.5, 0.7749], ["H", "1b", 0.6105, 0.5, 0.3938], ["H", "1b", 0.6612, 0.5, 0.8975], ["H", "1b", 0.6935, 0.5, 0.2651], ["H", "1b", 0.7193, 0.5, 0.0219], ["H", "1b", 0.7311, 0.5, 0.1438], ["H", "2c", 0.2233, 0.3279, 0.9146], ["H", "2c", 0.2305, 0.3255, 0.2939], ["H", "2c", 0.259, 0.1706, 0.9784], ["H", "2c", 0.2796, 0.3268, 0.0418], ["H", "2c", 0.2675, 0.1778, 0.23], ["H", "2c", 0.2835, 0.3242, 0.1672], ["H", "2c", 0.287, 0.1745, 0.1046], ["H", "2c", 0.5619, 0.1768, 0.5213], ["H", "2c", 0.5547, 0.3247, 0.5839], ["H", "2c", 0.5576, 0.174, 0.6465], ["H", "2c", 0.5702, 0.3273, 0.7092], ["H", "2c", 0.5816, 0.3208, 0.4584], ["H", "2c", 0.5952, 0.1701, 0.7727], ["H", "2c", 0.6222, 0.1743, 0.3943], ["H", "2c", 0.6349, 0.3281, 0.8364], ["Si", "2c", 0.2053, 0.1655, 0.6067], ["Si", "2c", 0.2081, 0.3348, 0.5464], ["Si", "2c", 0.2115, 0.3343, 0.6671], ["Si", "2c", 0.221, 0.1644, 0.4864], ["Si", "2c", 0.2272, 0.1655, 0.7274], ["Si", "2c", 0.2453, 0.3368, 0.4268], ["Si", "2c", 0.2529, 0.3352, 0.7871], ["Si", "2c", 0.2969, 0.1649, 0.8466], ["Si", "2c", 0.2926, 0.1654, 0.3676], ["Si", "2c", 0.5612, 0.1649, 0.9034], ["Si", "2c", 0.5583, 0.3347, 0.3217], ["Si", "2c", 0.602, 0.3352, 0.9629], ["Si", "2c", 0.6042, 0.1645, 0.2627], ["Si", "2c", 0.6238, 0.1655, 0.0226], ["Si", "2c", 0.6257, 0.3346, 0.2031], ["Si", "2c", 0.6351, 0.3343, 0.0828], ["Si", "2c", 0.6358, 0.1656, 0.143], ["O", "1a", -0.0199, 0, 0.5441], ["O", "1a", -0.0166, 0, 0.6673], ["O", "1a", 0.0262, 0, 0.4208], ["O", "1a", 0.0287, 0, 0.7904], ["O", "1a", 0.0882, 0, 0.9145], ["O", "1a", 0.1084, 0, 0.2951], ["O", "1a", 0.1451, 0, 0.041], ["O", "1a", 0.1517, 0, 0.1674], ["O", "1a", 0.2895, 0, 0.605], ["O", "1a", 0.3068, 0, 0.4863], ["O", "1a", 0.3092, 0, 0.7242], ["O", "1a", 0.3657, 0, 0.8381], ["O", "1a", 0.3609, 0, 0.3739], ["O", "1a", 0.4919, 0, 0.9118], ["O", "1a", 0.5175, 0, 0.2662], ["O", "1a", 0.5517, 0, 0.1459], ["O", "1a", 0.5417, 0, 0.0261], ["O", "1a", 0.6874, 0, 0.5842], ["O", "1a", 0.7051, 0, 0.7101], ["O", "1a", 0.7138, 0, 0.4576], ["O", "1a", 0.7695, 0, 0.8363], ["O", "1a", 0.8004, 0, 0.3311], ["O", "1a", 0.8269, 0, 0.96], ["O", "1a", 0.8546, 0, 0.2066], ["O", "1a", 0.8635, 0, 0.0833], ["O", "1b", -0.0063, 0.5, 0.4825], ["O", "1b", -0.0011, 0.5, 0.7288], ["O", "1b", 0.0644, 0.5, 0.8521], ["O", "1b", 0.053, 0.5, 0.3578], ["O", "1b", 0.1251, 0.5, 0.9777], ["O", "1b", 0.1352, 0.5, 0.231], ["O", "1b", 0.1541, 0.5, 0.1042], ["O", "1b", 0.2931, 0.5, 0.5452], ["O", "1b", 0.2948, 0.5, 0.6648], ["O", "1b", 0.3326, 0.5, 0.7823], ["O", "1b", 0.3311, 0.5, 0.429], ["O", "1b", 0.4778, 0.5, 0.3244], ["O", "1b", 0.5221, 0.5, 0.9678], ["O", "1b", 0.5408, 0.5, 0.2063], ["O", "1b", 0.5518, 0.5, 0.0857], ["O", "1b", 0.6912, 0.5, 0.6472], ["O", "1b", 0.6937, 0.5, 0.5211], ["O", "1b", 0.7293, 0.5, 0.7733], ["O", "1b", 0.744, 0.5, 0.3937], ["O", "1b", 0.7945, 0.5, 0.8985], ["O", "1b", 0.8258, 0.5, 0.2683], ["O", "1b", 0.8526, 0.5, 0.0217], ["O", "1b", 0.8644, 0.5, 0.1449], ["O", "1b", 0.977, 0.5, 0.6057], ["O", "2c", -0.0161, 0.1661, 0.6059], ["O", "2c", -0.0132, 0.3343, 0.5445], ["O", "2c", -0.0097, 0.3336, 0.6674], ["O", "2c", 0.0001, 0.1652, 0.483], ["O", "2c", 0.0062, 0.1667, 0.7288], ["O", "2c", 0.0254, 0.3359, 0.4215], ["O", "2c", 0.0326, 0.3332, 0.79], ["O", "2c", 0.0754, 0.1714, 0.3587], ["O", "2c", 0.0787, 0.1674, 0.8529], ["O", "2c", 0.0899, 0.3321, 0.9149], ["O", "2c", 0.0975, 0.3325, 0.2945], ["O", "2c", 0.1255, 0.1665, 0.978], ["O", "2c", 0.1345, 0.1687, 0.2309], ["O", "2c", 0.1462, 0.3326, 0.0413], ["O", "2c", 0.1502, 0.332, 0.1675], ["O", "2c", 0.1536, 0.1676, 0.1044], ["O", "2c", 0.2902, 0.2577, 0.5779], ["O", "2c", 0.2924, 0.2417, 0.638], ["O", "2c", 0.2978, 0.2437, 0.5179], ["O", "2c", 0.3037, 0.2595, 0.6981], ["O", "2c", 0.3158, 0.2524, 0.458], ["O", "2c", 0.325, 0.2375, 0.7582], ["O", "2c", 0.3556, 0.2689, 0.8179], ["O", "2c", 0.3488, 0.2559, 0.3986], ["O", "2c", 0.43, 0.2223, 0.8748], ["O", "2c", 0.43, 0.2303, 0.3422], ["O", "2c", 0.5008, 0.2697, 0.9319], ["O", "2c", 0.509, 0.2761, 0.2869], ["O", "2c", 0.5282, 0.2358, 0.9914], ["O", "2c", 0.535, 0.2287, 0.2291], ["O", "2c", 0.5455, 0.2625, 0.0512], ["O", "2c", 0.5486, 0.2665, 0.1703], ["O", "2c", 0.5522, 0.2365, 0.111], ["O", "2c", 0.688, 0.3323, 0.5841], ["O", "2c", 0.691, 0.1673, 0.647], ["O", "2c", 0.695, 0.168, 0.5212], ["O", "2c", 0.7036, 0.3328, 0.7098], ["O", "2c", 0.7145, 0.3312, 0.4579], ["O", "2c", 0.7287, 0.1664, 0.773], ["O", "2c", 0.7552, 0.1674, 0.3943], ["O", "2c", 0.7682, 0.3322, 0.8359], ["O", "2c", 0.7799, 0.1674, 0.8976], ["O", "2c", 0.7763, 0.3294, 0.3301], ["O", "2c", 0.8225, 0.3333, 0.9604], ["O", "2c", 0.8246, 0.1635, 0.2676], ["O", "2c", 0.845, 0.1664, 0.0217], ["O", "2c", 0.8468, 0.3349, 0.2061], ["O", "2c", 0.8571, 0.1657, 0.1446], ["O", "2c", 0.8564, 0.3339, 0.0831]], "relaxed_in": "r²SCAN+rVV10", "starting_structure": "a measured one from the Crystallography Open Database", "before_relaxation": {"space_group": "Pm", "cell": {"a": 7.263, "b": 9.251, "c": 43.505, "beta": 91.32}, "sites": [["Mg", "1a", 0, 0, 0], ["Mg", "1a", 0.0065, 0, 0.2498], ["Mg", "1a", 0.0219, 0, 0.1245], ["Mg", "1a", 0.8448, 0, 0.6256], ["Mg", "1a", 0.8573, 0, 0.5014], ["Mg", "1a", 0.8692, 0, 0.7502], ["Mg", "1a", 0.9219, 0, 0.3759], ["Mg", "1a", 0.9344, 0, 0.8756], ["Mg", "1b", 0.0139, 0.5, 0.0623], ["Mg", "1b", 0.0186, 0.5, 0.1872], ["Mg", "1b", 0.8453, 0.5, 0.5637], ["Mg", "1b", 0.8519, 0.5, 0.6878], ["Mg", "1b", 0.8815, 0.5, 0.4389], ["Mg", "1b", 0.8974, 0.5, 0.813], ["Mg", "1b", 0.9692, 0.5, 0.3127], ["Mg", "1b", 0.9721, 0.5, 0.9379], ["Mg", "2c", 0.0014, 0.3338, 0.2498], ["Mg", "2c", 0.0011, 0.3336, 0.9999], ["Mg", "2c", 0.014, 0.1661, 0.0622], ["Mg", "2c", 0.0161, 0.1661, 0.1872], ["Mg", "2c", 0.0194, 0.3332, 0.1244], ["Mg", "2c", 0.8447, 0.3335, 0.6253], ["Mg", "2c", 0.8459, 0.1667, 0.5635], ["Mg", "2c", 0.8517, 0.1667, 0.6877], ["Mg", "2c", 0.8559, 0.3336, 0.5012], ["Mg", "2c", 0.8681, 0.3334, 0.75], ["Mg", "2c", 0.8794, 0.1657, 0.4388], ["Mg", "2c", 0.8963, 0.166, 0.8128], ["Mg", "2c", 0.921, 0.3336, 0.376], ["Mg", "2c", 0.9345, 0.3334, 0.8757], ["Mg", "2c", 0.9686, 0.1669, 0.3129], ["Mg", "2c", 0.9715, 0.1661, 0.9382], ["H", "1a", 0.1405, 0, 0.5445], ["H", "1a", 0.1405, 0, 0.6676], ["H", "1a", 0.1755, 0, 0.4204], ["H", "1a", 0.1815, 0, 0.7905], ["H", "1a", 0.2265, 0, 0.9153], ["H", "1a", 0.2555, 0, 0.2949], ["H", "1a", 0.2765, 0, 0.0413], ["H", "1a", 0.2845, 0, 0.1673], ["H", "1a", 0.5725, 0, 0.5842], ["H", "1a", 0.5845, 0, 0.7096], ["H", "1a", 0.5985, 0, 0.4579], ["H", "1a", 0.6355, 0, 0.8355], ["H", "1a", 0.6605, 0, 0.3304], ["H", "1a", 0.6875, 0, 0.9601], ["H", "1a", 0.7175, 0, 0.206], ["H", "1a", 0.7265, 0, 0.0832], ["H", "1b", 0.1325, 0.5, 0.6066], ["H", "1b", 0.1525, 0.5, 0.4822], ["H", "1b", 0.1535, 0.5, 0.729], ["H", "1b", 0.2105, 0.5, 0.8528], ["H", "1b", 0.2135, 0.5, 0.3575], ["H", "1b", 0.2605, 0.5, 0.9781], ["H", "1b", 0.2765, 0.5, 0.2302], ["H", "1b", 0.2845, 0.5, 0.1045], ["H", "1b", 0.5745, 0.5, 0.6464], ["H", "1b", 0.5785, 0.5, 0.521], ["H", "1b", 0.6095, 0.5, 0.7728], ["H", "1b", 0.6285, 0.5, 0.3937], ["H", "1b", 0.6535, 0.5, 0.8976], ["H", "1b", 0.6925, 0.5, 0.2674], ["H", "1b", 0.7105, 0.5, 0.0217], ["H", "1b", 0.7255, 0.5, 0.145], ["H", "2c", 0.2295, 0.3324, 0.9156], ["H", "2c", 0.2495, 0.3331, 0.295], ["H", "2c", 0.2625, 0.1679, 0.9787], ["H", "2c", 0.2785, 0.333, 0.0418], ["H", "2c", 0.2795, 0.1669, 0.2303], ["H", "2c", 0.2815, 0.333, 0.1671], ["H", "2c", 0.2845, 0.1688, 0.1042], ["H", "2c", 0.5745, 0.1671, 0.5208], ["H", "2c", 0.5755, 0.3332, 0.5842], ["H", "2c", 0.5765, 0.1661, 0.6468], ["H", "2c", 0.5835, 0.3339, 0.7097], ["H", "2c", 0.5995, 0.332, 0.4584], ["H", "2c", 0.6035, 0.1664, 0.7729], ["H", "2c", 0.6245, 0.167, 0.3941], ["H", "2c", 0.6355, 0.3321, 0.8356], ["Si", "2c", 0.2237, 0.1664, 0.6068], ["Si", "2c", 0.2259, 0.3341, 0.5465], ["Si", "2c", 0.2276, 0.334, 0.6672], ["Si", "2c", 0.2363, 0.1654, 0.487], ["Si", "2c", 0.2411, 0.1661, 0.7277], ["Si", "2c", 0.2642, 0.3342, 0.4275], ["Si", "2c", 0.2656, 0.3336, 0.7876], ["Si", "2c", 0.3015, 0.1654, 0.8468], ["Si", "2c", 0.3011, 0.1663, 0.3674], ["Si", "2c", 0.5653, 0.1646, 0.9033], ["Si", "2c", 0.5739, 0.3353, 0.3224], ["Si", "2c", 0.605, 0.3339, 0.9627], ["Si", "2c", 0.6117, 0.1656, 0.2631], ["Si", "2c", 0.624, 0.1663, 0.0222], ["Si", "2c", 0.6313, 0.3332, 0.2032], ["Si", "2c", 0.6352, 0.3326, 0.0825], ["Si", "2c", 0.6374, 0.1655, 0.1428], ["O", "1a", 0.0028, 0, 0.5445], ["O", "1a", 0.0045, 0, 0.6676], ["O", "1a", 0.0376, 0, 0.4204], ["O", "1a", 0.0417, 0, 0.7905], ["O", "1a", 0.0889, 0, 0.9153], ["O", "1a", 0.116, 0, 0.2949], ["O", "1a", 0.1405, 0, 0.0413], ["O", "1a", 0.1491, 0, 0.1673], ["O", "1a", 0.3033, 0, 0.6045], ["O", "1a", 0.3166, 0, 0.4851], ["O", "1a", 0.3227, 0, 0.7249], ["O", "1a", 0.3697, 0, 0.8394], ["O", "1a", 0.3748, 0, 0.3688], ["O", "1a", 0.4905, 0, 0.9124], ["O", "1a", 0.5205, 0, 0.2613], ["O", "1a", 0.5505, 0, 0.1436], ["O", "1a", 0.5535, 0, 0.0225], ["O", "1a", 0.7071, 0, 0.5842], ["O", "1a", 0.7215, 0, 0.7096], ["O", "1a", 0.7366, 0, 0.4579], ["O", "1a", 0.7726, 0, 0.8355], ["O", "1a", 0.7987, 0, 0.3304], ["O", "1a", 0.8263, 0, 0.9601], ["O", "1a", 0.856, 0, 0.206], ["O", "1a", 0.8641, 0, 0.0832], ["O", "1b", 0.0136, 0.5, 0.4822], ["O", "1b", 0.0164, 0.5, 0.729], ["O", "1b", 0.0731, 0.5, 0.8528], ["O", "1b", 0.0749, 0.5, 0.3575], ["O", "1b", 0.1242, 0.5, 0.9781], ["O", "1b", 0.1383, 0.5, 0.2302], ["O", "1b", 0.1491, 0.5, 0.1045], ["O", "1b", 0.3058, 0.5, 0.5451], ["O", "1b", 0.3102, 0.5, 0.6655], ["O", "1b", 0.3417, 0.5, 0.7827], ["O", "1b", 0.3438, 0.5, 0.4268], ["O", "1b", 0.4635, 0.5, 0.3174], ["O", "1b", 0.5265, 0.5, 0.9648], ["O", "1b", 0.5485, 0.5, 0.2056], ["O", "1b", 0.5545, 0.5, 0.0827], ["O", "1b", 0.711, 0.5, 0.6464], ["O", "1b", 0.716, 0.5, 0.521], ["O", "1b", 0.7479, 0.5, 0.7728], ["O", "1b", 0.7666, 0.5, 0.3937], ["O", "1b", 0.7926, 0.5, 0.8976], ["O", "1b", 0.8311, 0.5, 0.2674], ["O", "1b", 0.8494, 0.5, 0.0217], ["O", "1b", 0.863, 0.5, 0.145], ["O", "1b", 0.9961, 0.5, 0.6066], ["O", "2c", 0.003, 0.166, 0.6064], ["O", "2c", 0.0105, 0.3344, 0.5449], ["O", "2c", 0.014, 0.3332, 0.6681], ["O", "2c", 0.0183, 0.1665, 0.4834], ["O", "2c", 0.0206, 0.1664, 0.7293], ["O", "2c", 0.0428, 0.3328, 0.4215], ["O", "2c", 0.0468, 0.3329, 0.791], ["O", "2c", 0.0773, 0.1677, 0.3579], ["O", "2c", 0.0812, 0.168, 0.8536], ["O", "2c", 0.0902, 0.3324, 0.9156], ["O", "2c", 0.1121, 0.3331, 0.295], ["O", "2c", 0.1232, 0.1679, 0.9787], ["O", "2c", 0.1378, 0.1669, 0.2303], ["O", "2c", 0.1419, 0.333, 0.0418], ["O", "2c", 0.1466, 0.333, 0.1671], ["O", "2c", 0.1499, 0.1688, 0.1042], ["O", "2c", 0.307, 0.2624, 0.5773], ["O", "2c", 0.3106, 0.2381, 0.638], ["O", "2c", 0.3122, 0.2409, 0.5179], ["O", "2c", 0.3208, 0.2614, 0.6985], ["O", "2c", 0.3246, 0.2598, 0.4596], ["O", "2c", 0.3348, 0.233, 0.7588], ["O", "2c", 0.3638, 0.2664, 0.8179], ["O", "2c", 0.3855, 0.2453, 0.4027], ["O", "2c", 0.4425, 0.2237, 0.8748], ["O", "2c", 0.4725, 0.2343, 0.3458], ["O", "2c", 0.5034, 0.2647, 0.9323], ["O", "2c", 0.5158, 0.262, 0.2889], ["O", "2c", 0.5359, 0.247, 0.9923], ["O", "2c", 0.5441, 0.2375, 0.2306], ["O", "2c", 0.5508, 0.2533, 0.0511], ["O", "2c", 0.5533, 0.2586, 0.1709], ["O", "2c", 0.5568, 0.244, 0.1112], ["O", "2c", 0.7079, 0.3332, 0.5842], ["O", "2c", 0.7115, 0.1661, 0.6468], ["O", "2c", 0.7136, 0.1671, 0.5208], ["O", "2c", 0.7211, 0.3339, 0.7097], ["O", "2c", 0.7383, 0.332, 0.4584], ["O", "2c", 0.7434, 0.1664, 0.7729], ["O", "2c", 0.7616, 0.167, 0.3941], ["O", "2c", 0.7718, 0.3321, 0.8356], ["O", "2c", 0.7912, 0.1664, 0.8978], ["O", "2c", 0.7923, 0.3322, 0.3305], ["O", "2c", 0.825, 0.3338, 0.9604], ["O", "2c", 0.8309, 0.1652, 0.2679], ["O", "2c", 0.8511, 0.167, 0.0217], ["O", "2c", 0.8588, 0.333, 0.206], ["O", "2c", 0.8642, 0.1667, 0.1446], ["O", "2c", 0.8661, 0.3326, 0.0832]]}}, "values": {"volume_Å3_per_atom": 9.86, "density_g_per_cm3": 2.63, "formation_energy_eV_per_atom": -2.492, "cohesive_energy_eV_per_atom": 5.29, "band_gap_eV": 5.05, "least_direct_gap_eV": 5.05, "magnetic_order": "none"}, "measured": ["The calculation began from the structure of COD 9003103 (Capitani and Mellini, American Mineralogist, 2004)."], "notes_on_the_results": {"notes": ["Relaxed Mg₄₈Si₃₄O₈₅(OH)₆₂: space group Pm, 291 atoms in the primitive cell, 9.86 Å³ per atom, 2.63 g/cm³", "Neighbours: Mg1 to Mg32 have 6 O at 2.02 to 2.21 Å [MgO₆ octahedron, angles 82 to 102°]. H1, H2 and H16 to H18 have 1 O at 0.96 Å, and face 1 O at 2.78 to 2.85 Å (O–H···O 117 to 119°, beyond van der Waals contact). H3, H4, H14, H19, H21, H28 and H31 have 1 O at 0.96 Å, and face 1 O at 2.54 to 2.72 Å (O–H···O 117 to 147°). H5, H7, H10, H12, H22, H27, H37 and H38 have 1 O at 0.96 Å, and face 1 O at 1.93 to 1.99 Å (O–H···O 167 to 177°). H6 and H11 have 1 O at 0.96 Å, and face 1 O at 2.35 Å (O–H···O 148 to 151°). H8, H9, H23 to H26, H33 to H36 and H39 to H47 have 1 O at 0.96 Å, and face 1 O at 2.00 to 2.25 Å (O–H···O 153 to 169°). H13, H20, H29 and H32 have 1 O at 0.96 Å, and face 2 O at 2.77 to 2.86 Å (O–H···O 113 to 128°, beyond van der Waals contact). H15 and H30 have 1 O at 0.96 Å, and face 2 O at 2.64 to 2.72 Å (O–H···O 117 to 118°). Si1 to Si17 have 4 O at 1.59 to 1.65 Å [SiO₄ tetrahedron, angles 101 to 116°]. O1 to O8, O18 to O32, O41 to O49, O59 to O65 and O83 to O90 have 1 H at 0.96 Å and 3 Mg at 2.02 to 2.13 Å. O9 to O17, O33 to O40, O66 to O74 and O76 to O82 have 2 Si at 1.62 to 1.65 Å (134 to 142° apart). O50 to O58 and O91 to O98 have 1 Si at 1.59 to 1.60 Å and 3 Mg at 2.11 to 2.21 Å. O75 has 2 Si at 1.61 Å (165° apart). The shortest Si–Si distance is 3.01 Å, Mg–Mg 3.03 Å and Mg–Si 3.25 Å.", "DFT ends in this structure both from the starting structure and from a learned potential's guess.", "Formation energy: −2.492 eV per atom, from hcp Mg (space group P6_3/mmc), H₂ molecules, Si (space group Fd-3m) and O₂ molecules.", "Magnetism: no moments survive from a start with parallel spins.", "Band gap (r²SCAN+rVV10): 5.05 eV, direct, at Γ. The valence bands are as high at the zone-boundary point k = (0.5, 0, 0), to within 0.01 eV. Here k is in the reciprocal axes of the conventional cell."]}, "run_times": {"this_calculation": ["The learned potential PET-MAD, first guess at the structure, which DFT may not use (291 atoms): 5.5 min on 4 vCPUs (AMD EPYC).", "r²SCAN+rVV10 single point, 3 runs (291 atoms): from 3.8 min (8 k-points, spin-polarised) to 11 min (20 k-points) on 16 vCPUs, summing to 23 min.", "r²SCAN+rVV10 relaxation, 2 runs (291 atoms, 8 steps): 4.6 min (9 k-points) and 4.9 min (8 k-points) on 16 vCPUs (AMD EPYC).", "r²SCAN+rVV10 single point with band energies, 2 runs (291 atoms, 8 k-points): 6.8 min (bands at 25 k-points) and 27 min (bands at 26 k-points) on 16 vCPUs.", "Together these used 18 vCPU-hours."]}}